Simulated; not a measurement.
{"formula": "AgCu2SiS4", "space_group": "I-42m", "property": "Bader charges", "method": {"name": "r²SCAN, with Bader's analysis of the density", "program": "our DFT code", "known_error": "In our tests on over 100 crystals, our DFT code's and VASP's mean charges of an element differed by 0.01 e in the median, and by about 0.3 e at most, in perchlorates, where our DFT code's match a calculation with all the electrons."}, "notes": ["A Bader charge is not an oxidation state: in a salt it's usually smaller, and in an alloy it also counts how the atoms share the space.", "Our own script averages the atoms' charges, and gives any maximum of the density on a bond between two like atoms of a non-metal or metalloid to those atoms.", "Electrons between the atoms, as in an electride, count as an atom's unless the density has a maximum there."], "caution": "The crystal's structure or ground state is in some doubt; see the notes after the results.", "values": {"mean_charges_e": {"Ag": 0.48, "Cu": 0.62, "Si": 2.64, "S": -1.09}, "mean_basin_volumes_Å3": {"Ag": 20.2, "Cu": 13.3, "Si": 6.0, "S": 24.1}}, "structure": {"cell": {"a": 5.475, "c": 9.971}, "sites": [["Ag", "2a", 0, 0, 0], ["Cu", "4d", 0, 0.5, 0.25], ["Si", "2b", 0, 0, 0.5], ["S", "8i", 0.2209, 0.2209, 0.3709]], "relaxed_in": "r²SCAN", "starting_structure": "a calculated one from the Alexandria database"}, "ground_state": {"method": "r²SCAN", "program": "our DFT code", "energy_above_hull_meV_per_atom": 7, "magnetic_order": "ferromagnetic", "kind_of_order_is_decided_in_this_method": false}, "notes_on_the_results": {"notes": ["The remaining notes are on the crystal's structure and ground state.", "The magnetic order is undecided, since the lowest states are too close to rank with confidence. DFT often gives a metal weak moments that the real one lacks, so this one's may not be real."]}, "run_times": {"this_property": ["Our DFT code, r²SCAN single point with Bader charges (8 atoms, 600 k-points, spin-polarised): 77 s on 4 vCPUs (AMD EPYC)."]}}